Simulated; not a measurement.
{"formula": "CrPO4", "space_group": "Cmcm", "property": "pair of antisites", "of": {"defect": "O and P on each other's sites", "ends_as": "another defect, in which an exchanged atom lies far from the site that it was given", "charge": 0}, "method": {"name": "r²SCAN+U (U = 1 eV on Cr) supercell, relaxed in a fixed cell", "program": "dft", "known_error": "It wasn't checked against measurement; in our tests larger cells changed it by up to 0.52 eV, and may change it by more where the two atoms aren't neighbours or leave their sites."}, "notes": ["Two nearby atoms of unlike elements, from among O and P, were exchanged in an antiferromagnetic supercell of 96 atoms that repeats every 10.4 Å, and all atoms were relaxed in the fixed cell.", "Only the neutral defect was calculated, though in a crystal with a gap a charged one may cost less.", "An element's sites are numbered in the order in which the structure lists them.", "The remaining notes are on the crystal's structure and ground state.", "In our tests on oxides, the gap in r²SCAN with a U missed measured ones by 0.5 eV on average, and was about as often too wide as too narrow.", "r²SCAN+U can choose the wrong magnetic order, or give one to a crystal that really has none."], "caution": "Some of these results are doubtful; see the notes after them.", "structure": {"cell": {"a": 5.184, "b": 7.79, "c": 6.134}, "sites": [["Cr", "4a", 0, 0, 0], ["P", "4c", 0, 0.3496, 0.25], ["O", "8f", 0, 0.2459, 0.0429], ["O", "8g", 0.2454, 0.4697, 0.25]], "relaxed_in": "r²SCAN+U (U = 1 eV on Cr)", "starting_structure": "a calculated one from the Materials Project"}, "values": {"energy_to_exchange_two_nearby_atoms_eV": 12.09}, "ground_state": {"method": "r²SCAN+U", "program": "dft", "energy_above_hull_meV_per_atom": 0, "magnetic_order": "antiferromagnetic"}, "notes_on_the_results": {"notes": ["The cheapest pair that stays exchanged is O2–P (1.58 Å), whose exchange takes 12.09 eV.", "The exchanged P ends 0.8 Å and the exchanged O ends 0.9 Å from the site that it was given, so the energy is that of what the swap turns into, and not of a plain pair of antisites. The distances that shorten by 0.4 Å or more, to under 3.6 Å, are 1 O–P from 2.54 to 1.59 Å, 2 Cr–P from 4.16 to 3.44 Å, 1 O–O from 3.24 to 2.48 Å, 2 O–O from 3.24 to 2.61 Å, 2 O–P from 4.01 to 3.57 Å and 1 O–O from 4.02 to 3.59 Å. In all, 1 O and 1 P move by 0.8 to 0.9 Å.", "The crystal's gap in r²SCAN+U is 2.48 eV, and the swap leaves 2.0 electrons in it, about 0.4 eV above the valence band.", "With a U, electrons can settle in several states. Those beside the swap weren't fully searched, and no start moved an electron between atoms, so a lower state may have been missed.", "A learned potential (PET-OMat) gave DFT its first guesses, and found no other low minimum by pushing the atoms around this pair, leaving aside any in which it goes back. Also relaxed: O1–P (3.63 Å) from a pushed guess, 1.25 eV higher; O1–P (3.63 Å) from its first guess, 2.23 eV higher; O1–P (3.24 Å), 3.09 eV higher. O1–P (1.51 Å) doesn't count, since on relaxing one of the two atoms goes back to its own site. But the exchange of O1–P (1.51 Å) then leaves another defect, with an atom of O 0.9 Å from the nearest O site. That takes only about 8.0 eV, on the relaxation's k-points and with no further check, so the crystal may disorder more easily than its swap suggests. The relaxation kept any symmetry that the pair has, which may be all that stops its atoms from going back."]}, "run_times": {"this_property": ["The learned potential PET-OMat, relaxations of a supercell with an antisite pair, 2 runs (96 atoms, 2 defect positions): 4.2 to 4.5 min each on 16 vCPUs (AMD EPYC).", "r²SCAN+U relaxation in a fixed cell, 7 runs (96 atoms, 8 k-points, spin-polarised): from 59 s (5 steps) to 4.7 min (17 steps) on 16 vCPUs (AMD EPYC), summing to 16 min.", "r²SCAN+U single point, 4 runs (spin-polarised): from 9 s (12 atoms, 216 k-points) to 3.0 min (96 atoms, 3×3×3 k-mesh) on 16 vCPUs (AMD EPYC), summing to 7.2 min.", "r²SCAN+U single point (12 atoms, 64 k-points, spin-polarised): 13 s on 4 vCPUs (AMD EPYC).", "Together these used 8.7 vCPU-hours.", "Its runs, timed or not, include those on the perfect crystal."]}}